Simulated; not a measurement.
{"material": "amorphous B₄₉C₂₄H₁₇N₁₀ at 2.634 g/cm³", "nominal_atomic_percent": {"B": 49.0, "C": 24.0, "H": 17.0, "N": 10.0}, "how_its_cells_were_made": "Learned potentials (NEPs) cooled 6 melts of about 113 atoms (starting temperature 3500 to 4000 K) at 34 to 490 K/ps, at the stated density. Of several coolings of each, the amorphous one of lowest energy was annealed by the learned potential PET-MAD. The amorphous ones were 6 from NEP89. VASP, in r²SCAN+rVV10 without spin, then relaxed each glass's atoms at 0 K. Springs hindered gas molecules from forming while it was hot. The density is an input. So fast a quench leaves far more dangling bonds than a real film has, and the composition may really crystallise or unmix.", "cell": "Number 6 of 6. One cell's values scatter about the glass's.", "atoms_in_the_cell": {"B": 56, "C": 27, "H": 19, "N": 11}, "structure": {"method": "A learned potential's quench, last relaxed in r²SCAN+rVV10 by our DFT code.", "cubic_cell_side_angstrom": 8.859, "positions_angstrom": {"B": [[6.78, 1.5, 7.07], [0.56, 0.47, 7.86], [6.54, 8.69, 4.11], [1.0, 2.94, 4.05], [4.92, 0.18, 3.55], [5.34, 4.4, 6.5], [4.05, 2.13, 5.6], [5.29, 1.81, 6.69], [3.11, 7.91, 2.28], [7.54, 1.83, 1.13], [4.46, 2.4, 1.56], [1.22, 4.36, 7.82], [7.47, 2.56, 8.43], [6.26, 1.99, 2.19], [5.0, 6.3, 8.7], [5.72, 1.25, 0.81], [7.79, 5.76, 6.28], [3.63, 8.09, 5.59], [4.2, 0.61, 6.43], [2.44, 8.66, 4.23], [1.18, 2.06, 2.59], [5.08, 4.87, 4.76], [0.1, 2.82, 5.89], [4.72, 2.08, 4.04], [7.34, 8.1, 2.78], [6.58, 6.49, 1.61], [3.22, 4.02, 3.01], [0.85, 6.9, 3.17], [5.01, 5.15, 1.6], [3.0, 4.4, 0.56], [0.83, 4.07, 1.55], [7.46, 0.04, 7.12], [6.99, 4.35, 7.17], [6.46, 5.36, 0.1], [0.75, 1.08, 6.0], [7.78, 4.04, 5.79], [8.38, 1.79, 7.14], [6.23, 5.82, 7.27], [7.03, 3.4, 1.44], [7.25, 3.96, 3.12], [7.57, 5.63, 4.58], [2.73, 6.1, 4.71], [3.78, 0.63, 4.79], [5.9, 0.28, 6.5], [2.88, 6.29, 7.36], [8.15, 3.17, 4.33], [6.51, 6.71, 5.8], [3.32, 8.18, 8.54], [7.88, 1.5, 3.81], [8.55, 3.55, 7.38], [1.43, 1.19, 4.19], [2.75, 1.73, 8.46], [0.2, 4.46, 3.23], [1.5, 0.33, 1.06], [5.08, 3.18, 8.74], [3.93, 4.19, 7.55]], "C": [[0.47, 6.25, 6.3], [1.31, 1.45, 0.0], [4.81, 7.85, 8.77], [5.1, 6.02, 5.92], [2.32, 7.27, 3.56], [8.53, 1.45, 2.29], [3.03, 0.52, 7.48], [1.54, 2.4, 5.42], [0.21, 5.78, 4.01], [6.77, 8.21, 5.63], [8.17, 4.44, 1.79], [6.09, 1.35, 3.62], [3.6, 2.89, 0.26], [5.8, 4.11, 0.83], [1.71, 0.12, 6.85], [3.68, 6.64, 5.97], [7.72, 5.68, 1.04], [1.32, 5.92, 7.46], [2.73, 2.81, 6.07], [2.41, 7.96, 0.93], [5.29, 8.6, 1.12], [0.29, 0.15, 1.97], [1.63, 3.66, 2.85], [6.31, 5.04, 3.74], [5.9, 2.03, 8.23], [1.2, 5.62, 5.14], [8.79, 7.83, 2.48]], "H": [[3.22, 4.18, 5.01], [5.34, 3.75, 5.35], [0.97, 6.39, 8.38], [0.07, 8.51, 4.44], [0.75, 2.27, 0.38], [3.06, 5.86, 2.02], [8.53, 6.29, 0.67], [7.27, 8.18, 0.72], [8.54, 7.36, 8.02], [5.08, 6.61, 3.07], [1.72, 7.98, 6.45], [2.16, 1.53, 2.11], [1.7, 7.13, 0.86], [0.38, 7.31, 6.06], [5.43, 8.0, 4.13], [5.41, 8.26, 7.93], [2.69, 7.38, 7.87], [7.88, 8.31, 5.78], [1.29, 4.59, 5.43]], "N": [[1.56, 4.37, 0.42], [0.07, 0.63, 4.67], [5.73, 5.92, 2.69], [3.75, 5.45, 8.31], [3.59, 4.79, 4.29], [2.62, 3.69, 7.03], [6.59, 7.96, 1.49], [3.55, 4.99, 1.83], [4.11, 2.78, 2.89], [4.42, 8.48, 2.3], [8.29, 8.33, 8.11]]}}, "density": {"method": "It's an input.", "g_per_cm3": 2.63}, "pressure": {"method": "The static pressure at that density, in r²SCAN+rVV10 by our DFT code.", "known_error": "It was within 1.5 GPa of VASP's in 19 films. It depends on the quench, and isn't a prediction of a deposited film's stress.", "caution": "Some of these results are doubtful; see the notes after them.", "gpa": 19.5, "notes_on_the_results": {"caution": ["At this density the quenched network is strongly compressed, so the values below aren't those of a film that is free of stress."]}}, "thermal_conductivity": {"method": "Calculated by the harmonic theory of Allen and Feldman, in r²SCAN+rVV10 without spin, by our plane-wave PAW DFT code. That relaxed the cell's atoms again at its volume, to 0.003 eV/Å, and found its force constants by perturbation theory, at 500 eV and the k-point (¼, ¼, ¼). They were interpolated to 4×4×4 wavevectors. The long-ranged forces of the Born charges are left out in this cell, and the levels there are smeared by 0.05 eV. A mode's diffusivity sums its couplings to the others by the heat flux, and we gave that sum's delta function a Gaussian's standard deviation of 2.4 meV, which is four spacings of the lower half of the modes. The modes have Bose–Einstein statistics, and the structure is frozen at every temperature. Anharmonicity, the long free paths of sound waves, any electrons' heat and a film's interfaces are left out.", "known_error": "It failed its check, and can read far too low. For 17 films of silicon nitride, silicon and carbon at room temperature, it gave a median 0.7 of the measured value, and 0.4 to 1.0 for eight in ten. It told them apart no better than one constant does. Hydrogenated silicon came out at a third of the measured value, and a bulk diamond-like carbon at under a tenth. Three carbon films read 0.8 to 1.5 at room temperature, and 0.4 to 0.9 at 100 K.", "cautions": ["Some of these results are doubtful; see the notes after them."], "at_300_k_w_per_m_k": 1.7, "along_x_y_and_z_at_300_k_w_per_m_k": [2.01, 1.37, 1.73], "by_temperature_w_per_m_k": {"100 K": 0.452, "150 K": 0.824, "200 K": 1.17, "250 K": 1.47, "300 K": 1.7, "400 K": 2.04, "500 K": 2.26, "600 K": 2.4}, "notes_on_the_results": {"cautions": ["In this cell, halving or doubling the Gaussian changes the value at 100 K by 28%.", "Its response to a field was very uneven, or off by over 10% by the program's estimate, so it was run again without the field."]}}, "run_times": ["r²SCAN+rVV10 relaxation, perturbation theory with a field and Allen–Feldman sums in our DFT code (113 atoms): 384 s on 16 vCPUs (AMD EPYC).", "r²SCAN+rVV10 relaxation, perturbation theory and Allen–Feldman sums in our DFT code (113 atoms): 281 s on 16 vCPUs (AMD EPYC)."]}